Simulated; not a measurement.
{"formula": "RbU2O6", "space_group": "Imma", "property": "relaxed structure and formation energy", "method": {"name": "r²SCAN+U (U = 1 eV on uranium)", "program": "dft", "known_error": "On oxides and halides of Ce and uranium in our tests, it missed measured formation enthalpies by 0.04 eV per atom on average."}, "notes": ["A learned potential took the relaxation's first steps, and DFT finished it. No distortion of lower symmetry was looked for, except any that an order of spins or orbitals brings, so the crystal may be unstable against one.", "The values with spin–orbit coupling rest on a further run, with no atom moved and the spins started along c. All the others leave it out.", "The hull is built from a list of measured and predicted phases of these elements, in the same method. Most of those were relaxed by a learned potential and then loosely by DFT, which in a few left the potential's cell as it was.", "The energies of the metals with a U, and of O₂, F₂ and Cl₂, each have a shift that is fitted to measured formation enthalpies.", "A label such as U1 counts that element's sites, in the structure's order.", "The formation energy is relative to bcc Rb, uranium's fitted energy and O₂'s fitted energy.", "The moments on uranium are the spins alone, without the orbital moment, which opposes the spin and is usually as large or larger. The real moments on uranium, and their order, may be quite different, or they may vanish.", "Uranium has no stable isotope, so this crystal is radioactive.", "The formation energy isn't corrected for spin–orbit coupling.", "In our tests on UO₂, CeO₂ and CeF₃, the gap in r²SCAN+U was about 1 to 3 eV too narrow (against the measured gaps in Chen and Kaltsoyannis, J. Phys. Chem. C 126, 11426, 2022; Lukens et al., Chemical Science, 2023; and Itoh et al., Journal of Luminescence, 2009).", "With spin–orbit coupling a gap in r²SCAN+U is usually too narrow, so it needn't be nearer the real one than the gap without.", "r²SCAN+U can choose the wrong magnetic order, or give one to a crystal that really has none.", "With a U, an order of the f orbitals can distort a crystal far more than it really does."], "caution": "Some of these results are doubtful; see the notes after them.", "structure": {"cell": {"a": 7.847, "b": 7.974, "c": 11.218}, "sites": [["Rb", "4e", 0, 0.25, 0.599], ["U", "4a", 0, 0, 0], ["U", "4c", 0.25, 0.25, 0.25], ["O", "4e", 0, 0.25, 0.3201], ["O", "4e", 0, 0.25, 0.9389], ["O", "16j", 0.1882, 0.0563, 0.1219]], "relaxed_in": "r²SCAN+U (U = 1 eV on uranium)", "before_relaxation": {"source": "a calculated one from the Alexandria database", "space_group": "Fd-3m", "origin_choice": 2, "cell": {"a": 11.217}, "sites": [["Rb", "8a", 0.125, 0.125, 0.125], ["U", "16d", 0.5, 0.5, 0.5], ["O", "48f", 0.4336, 0.125, 0.125]]}}, "values": {"formation_energy_eV_per_atom": -3.154, "energy_above_hull_meV_per_atom": 39, "band_gap_eV": 1.46, "gap_is_direct": true, "least_direct_gap_eV": 1.46, "density_g_per_cm3": 6.22, "volume_Å3_per_atom": 19.5, "magnetic_order": "antiferromagnetic", "kind_of_order_is_decided_in_this_method": true, "net_moment_μB_per_formula_unit": 0.0, "band_gap_with_spin_orbit_eV": 1.13, "dimensions_of_bonding": 3, "is_polar": false, "nearest_neighbours_Å": {"U–O": 2.06, "Rb–O": 3.13}, "neighbours": {"Rb": "5 O (1 at 3.13 and 4 at 3.47 Å) [5 more O at 3.81 Å]", "U1": "6 O (4 at 2.06 and 2 at 2.11 Å) [UO₆ octahedron]", "U2": "6 O (2 at 2.11 and 4 at 2.16 Å) [UO₆ octahedron]", "O1": "2 U at 2.11 Å (136° apart) and 1 Rb at 3.13 Å", "O2": "2 U at 2.11 Å (142° apart)", "O3": "2 U at 2.06 and 2.16 Å (139° apart) and 1 Rb at 3.47 Å"}, "shortest_distances_of_other_pairs_Å": {"U–U": 3.92}, "lowest_mixture_of_other_formulas": [{"formula": "Rb2U2O7", "space_group": "Imma", "share_of_atoms": 0.611, "formation_energy_eV_per_atom": -3.013, "structure_is_by_analogy": true}, {"formula": "U2O5", "space_group": "C2/c", "share_of_atoms": 0.389, "formation_energy_eV_per_atom": -3.477, "structure_is_by_analogy": true}], "energy_above_that_mixture_meV_per_atom": 39}, "notes_on_the_results": {"notes": ["The crystal's relaxation began in space group Fd-3m with 18 atoms in the primitive cell, and didn't keep that symmetry.", "Through its 6 O, each U shares corners with 6 U (U–O–U 136 to 142°). That count leaves out Rb.", "The Rb₂U₂O₇ in the mixture lies 8 meV per atom below a measured form, which is in space group P2_1/c (COD 1529012).", "No other structure of this formula was found to lie lower.", "Occupations of the f shells' natural orbitals, out of 1 for each spin, with U = 1 eV on uranium: U2, majority 0.99, 0.25, 0.21 × 2, 0.08 × 2, 0.07 and minority 0.19, 0.16 × 2, 0.08, 0.07 × 2, 0.00; U1, 0.30, 0.29, 0.26, 0.14, 0.13 × 2, 0.00 in both spins. These 5f orbitals are found without spin–orbit coupling, which would mix them, so the real states are combinations of them.", "The electrons with a U may settle in several states, and this is the lowest that a search found in this cell. The orbitals with a U have less symmetry than the starting structure, and the atoms were free to follow.", "The band gap is direct, at the zone-boundary point k = (0.5, 0, 0.5). Here k is in the reciprocal axes of the conventional cell."]}, "run_times": {"relaxation_and_ground_state": ["The learned potential PET-OMat, first guess at the structure, which DFT may not use (18 atoms): 10 s on 4 vCPUs (AMD EPYC).", "r²SCAN+U single point, 13 runs: from 30 s (18 atoms, 3×3×3 k-mesh, spin-polarised) to 2.6 min (36 atoms, 8 k-points, spin-polarised, light settings) on 4 vCPUs (Intel Xeon), summing to 17 min.", "r²SCAN+U single point, 4 runs (spin-polarised): from 37 s (18 atoms, 5×5×5 k-mesh) to 1.7 min (36 atoms, 16 k-points, light settings) on 16 vCPUs, summing to 4.1 min.", "r²SCAN+U search for the lowest filling of the orbitals, 3 runs (18 atoms, 2×2×2 k-mesh, spin-polarised, light settings): 40 s to 8.8 min each on 4 vCPUs (Intel Xeon), summing to 14 min.", "r²SCAN+U relaxation, 2 runs (18 atoms, spin-polarised): 38 s (3×3×3 k-mesh, 4 steps) and 3.5 min (4×4×4 k-mesh, 12 steps) on 16 vCPUs.", "r²SCAN+U single point with band energies, 3 runs (18 atoms, spin-polarised): from 18 s (16 k-points, bands at 13 k-points) to 83 s (5×5×5 k-mesh, bands at 68 k-points) on 16 vCPUs, summing to 2.5 min.", "r²SCAN+U+SOC single point with band energies, 2 runs (18 atoms, 16 k-points): 74 s (bands at 13 k-points) and 6.2 min (with a search for the band edges over many further k-points) on 16 vCPUs (AMD EPYC).", "Together these used 6.9 vCPU-hours."]}}